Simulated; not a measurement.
{"material": "amorphous SiO₂/largely crystalline HfO₂ with an oxide layer of 75% Sn and 25% Mg", "family": "dipole layers between amorphous silica and largely crystalline hafnia", "design": {"dopant": "Sn", "codopant": "Mg", "share": 25}, "added_cations_1e14_per_cm2": {"Mg": 1.81, "Sn": 5.44}, "method": "Learned potentials made this structure. NEP89 quenched the two films, and PET-MAD relaxed them, and then, with every mass set to 25 u, melted the middle of the stack at 5000 K, held it at 3200 K for 4.5 ps, cooled it to 1400 K in 9 ps and then to 100 K, and relaxed it. r²SCAN at 500 eV (PAW, Γ point, dipole correction) then relaxed it for up to 12 steps, towards 0.12 eV/Å. Atoms tagged 0 stayed where the potentials put them, and those tagged 2 moved as one body. The undoped stacks' and crystalline oxides' values were calculated beforehand in the DFT code, with the same PAW files. A threshold shift is the vacuum step of a blank, which is the same stack with a layer of HfO₂, less this stack's.", "check_against_measurements": "This method missed its check: for six elements, differences between mean shifts were 0.32 V off, where 0.25 was allowed and predicting no change gives 0.44. That supports a large change's direction, and not its size. The other quantities are unchecked. No measured shift was compared for Sn.", "limits": "There is no silicon channel, gate metal or fixed charge, and the layer was put at the interface by hand. The potentials have no explicit long-range electrostatics. PET-MAD's energies favour large dipoles more than r²SCAN's do, so it probably exaggerates differences between layers. The slab's free faces can set its gap. The melt's height is fixed by an assumed volume for each oxide, which the added thickness mostly repeats.", "note": "This is one small glass. Its step scatters from glass to glass by 0.6 to 1.2 V, depending on the layer, so only the mean of many is a prediction. A state's shares are as the DFT code divides it among the atoms, and another division would give other shares.", "zero_of_the_shifts": "The blank only adds HfO₂ to HfO₂, which should shift nothing, yet its vacuum step lies 0.26 ± 0.05 V from that of the stack with no layer, for an unknown cause. So the zero of these shifts is unsure by about that much, and those from the blank were mostly more negative than the measured ones. This layer's mean shift is negative from the blank and positive from the stack with no layer, so the calculation doesn't show which way it moves a threshold.", "threshold_shift_of_all_cells_V": {"mean": -0.098, "standard_error": 0.077, "cells": 116, "mean_from_the_stack_with_no_layer": 0.179}, "r2SCAN": {"vacuum_step_hafnia_less_silica_eV": -0.41, "slab_gap_eV": 0.757, "highest_filled_state_shares": {"Si": 0.02, "O": 0.95, "Hf": 0.02, "Sn": 0.0, "Mg": 0.01}, "lowest_empty_state_shares": {"Si": 0.04, "O": 0.55, "Hf": 0.01, "Sn": 0.4, "Mg": 0.0}, "threshold_shift_V": -0.211, "largest_force_left_eV_per_angstrom": 0.11, "dopants": {"Mg": {"effective_coordination_number": 4.62, "oxygen_bond_angstrom": 2.032, "share_of_its_oxygens_on_Si": 0.7, "share_of_its_oxygens_on_Hf": 0.7}, "Sn": {"effective_coordination_number": 4.6, "oxygen_bond_angstrom": 2.005, "share_of_its_oxygens_on_Si": 0.58, "share_of_its_oxygens_on_Hf": 0.42}}, "Si_O_Si_bridges": 35, "oxygens_on_one_Si": 26, "O_O_bonds": 0}, "structure_from_the_learned_potentials": {"cell_angstrom": [10.5, 10.5, 29.0], "elements": "Si O O Si Si O O O O Si O O O Si O Si O Si O O O O Si O Si Si Si Si O O Si O O O Si Si Si Si O O O O Si O O O Si O O O O O O O O Si O O O O O O O O O Si O Si O Si O Si O O O Hf O O Hf O Hf Hf Hf O O Hf Hf O Hf O O O Hf O Hf O O O O O Hf Hf O O Hf O Hf O O O O O O Hf Hf O O Hf O O O O O Hf O Hf O O O Hf O Hf O O O Hf Hf O O Hf O O O O O Sn O O Mg O O Sn Sn O O Mg Sn O O Sn O O O Sn O O", "tags": "0111101011101010110111000111001100110100100001010011111111011110001000012122112121212112222112111121222122111121111221221211222222122112121121211111111111111111111111", "positions_angstrom": [[6.169, 8.598, 8.45], [1.795, 10.443, 10.576], [9.901, 3.19, 9.546], [0.247, 10.057, 10.49], [0.106, 3.485, 16.466], [3.147, 6.063, 6.691], [2.475, 4.955, 10.786], [7.966, 6.501, 5.948], [5.435, 8.017, 9.747], [8.167, 6.696, 14.796], [4.57, 5.256, 15.486], [3.481, 0.656, 8.111], [7.977, 4.231, 10.746], [1.668, 5.991, 7.381], [5.736, 0.465, 16.381], [1.436, 3.488, 6.082], [3.148, 9.274, 12.522], [0.675, 10.345, 13.485], [7.749, 8.847, 8.641], [2.959, 2.686, 11.819], [4.932, 0.981, 10.238], [1.608, 7.312, 11.491], [9.06, 3.06, 6.428], [9.16, 4.525, 7.072], [2.323, 1.757, 8.298], [9.615, 4.177, 10.784], [6.419, 4.52, 11.197], [1.457, 6.15, 10.377], [2.502, 4.258, 5.069], [5.231, 5.897, 5.291], [8.996, 8.025, 9.268], [9.183, 2.752, 16.093], [0.892, 1.212, 8.82], [1.892, 6.64, 8.861], [5.571, 7.456, 11.256], [1.59, 9.445, 16.245], [6.396, 6.218, 6.435], [2.888, 7.683, 12.464], [6.425, 4.864, 7.372], [9.197, 1.808, 7.461], [8.223, 9.926, 15.847], [5.918, 7.503, 7.29], [6.14, 3.351, 6.795], [2.119, 2.193, 6.746], [5.834, 2.175, 7.865], [2.965, 2.917, 9.222], [3.899, 4.96, 5.718], [4.122, 6.976, 11.705], [10.445, 3.09, 5.487], [4.702, 3.563, 6.046], [4.982, 7.766, 17.398], [1.974, 0.86, 13.184], [10.442, 5.542, 10.482], [0.865, 9.367, 14.733], [6.441, 6.1, 11.39], [3.434, 3.699, 10.555], [5.015, 4.108, 10.376], [9.493, 0.638, 10.137], [7.493, 2.953, 5.912], [10.227, 3.506, 12.157], [8.563, 7.754, 10.785], [10.411, 8.859, 9.442], [10.414, 9.703, 12.146], [9.209, 6.753, 8.279], [0.376, 6.528, 6.46], [5.028, 0.92, 8.529], [7.909, 5.154, 14.56], [9.854, 1.72, 8.943], [5.696, 10.062, 8.029], [9.309, 6.097, 6.83], [1.32, 4.409, 7.442], [4.364, 3.852, 16.229], [7.286, 10.033, 22.113], [5.694, 3.263, 16.984], [2.032, 2.298, 23.879], [5.536, 3.669, 22.404], [10.26, 1.154, 13.907], [1.084, 3.386, 15.11], [3.788, 6.253, 23.507], [0.108, 4.904, 17.163], [2.036, 3.668, 22.406], [6.598, 8.946, 16.56], [9.035, 8.92, 22.406], [7.683, 7.758, 17.801], [5.539, 5.108, 23.93], [8.616, 1.096, 15.079], [9.345, 6.38, 17.732], [7.285, 7.508, 21.922], [0.288, 6.254, 23.507], [0.283, 7.506, 21.922], [9.036, 7.549, 23.88], [8.122, 6.088, 19.754], [4.043, 7.247, 15.559], [5.538, 10.358, 23.929], [3.63, 4.28, 19.347], [5.474, 8.406, 20.244], [5.55, 4.083, 20.143], [9.14, 3.554, 20.269], [2.033, 7.548, 23.882], [7.906, 4.823, 17.563], [2.035, 8.918, 22.408], [7.288, 6.254, 23.506], [3.781, 7.506, 21.923], [1.575, 0.928, 19.838], [0.286, 1.005, 23.504], [0.286, 10.032, 22.116], [0.307, 2.468, 19.679], [9.303, 6.996, 15.913], [8.807, 9.169, 20.325], [6.95, 10.12, 18.548], [0.282, 2.256, 21.92], [4.79, 9.046, 15.029], [9.594, 0.847, 19.557], [7.637, 0.633, 20.113], [7.362, 7.885, 19.721], [9.036, 10.358, 23.93], [3.78, 2.256, 21.92], [5.599, 1.356, 18.166], [0.288, 4.784, 22.117], [2.037, 10.357, 23.93], [1.958, 3.673, 20.253], [5.533, 2.299, 23.875], [7.023, 2.163, 14.653], [3.868, 8.081, 19.041], [2.039, 5.106, 23.931], [3.786, 1.005, 23.505], [9.033, 2.299, 23.876], [3.786, 4.783, 22.116], [5.534, 7.549, 23.878], [9.036, 3.67, 22.404], [4.07, 10.128, 18.512], [7.287, 1.006, 23.503], [3.785, 10.032, 22.116], [2.261, 9.053, 20.168], [3.786, 2.494, 15.429], [5.536, 8.92, 22.405], [3.509, 0.557, 20.145], [7.282, 2.258, 21.919], [5.559, 0.881, 20.299], [0.312, 9.528, 19.359], [9.037, 5.108, 23.93], [10.431, 7.686, 18.8], [7.287, 4.785, 22.114], [8.821, 7.484, 13.508], [7.299, 2.224, 18.851], [7.432, 4.214, 19.358], [2.54, 0.311, 16.066], [6.17, 8.654, 12.154], [7.388, 3.911, 15.903], [6.76, 7.48, 15.195], [2.835, 7.126, 13.961], [8.114, 8.82, 12.371], [1.152, 2.742, 13.258], [3.439, 6.188, 19.231], [4.737, 0.889, 13.123], [2.541, 2.066, 17.113], [3.404, 0.51, 11.577], [7.89, 0.277, 12.963], [3.786, 2.124, 18.757], [4.258, 0.467, 15.06], [2.47, 8.134, 16.588], [0.736, 2.5, 17.64], [0.609, 9.903, 17.424], [6.51, 1.699, 12.816], [6.216, 3.559, 12.48], [3.199, 4.081, 17.362]]}, "structure_after_r2SCAN": {"cell_angstrom": [10.5, 10.5, 29.0], "elements": "Si O O Si Si O O O O Si O O O Si O Si O Si O O O O Si O Si Si Si Si O O Si O O O Si Si Si Si O O O O Si O O O Si O O O O O O O O Si O O O O O O O O O Si O Si O Si O Si O O O Hf O O Hf O Hf Hf Hf O O Hf Hf O Hf O O O Hf O Hf O O O O O Hf Hf O O Hf O Hf O O O O O O Hf Hf O O Hf O O O O O Hf O Hf O O O Hf O Hf O O O Hf Hf O O Hf O O O O O Sn O O Mg O O Sn Sn O O Mg Sn O O Sn O O O Sn O O", "tags": "0111101011101010110111000111001100110100100001010011111111011110001000012122112121212112222112111121222122111121111221221211222222122112121121211111111111111111111111", "positions_angstrom": [[6.169, 8.598, 8.45], [1.802, 10.4, 10.537], [9.894, 3.195, 9.521], [0.244, 10.035, 10.473], [0.074, 3.255, 16.436], [3.147, 6.063, 6.691], [2.461, 4.917, 10.787], [7.966, 6.501, 5.948], [5.438, 8.02, 9.741], [8.134, 6.474, 14.715], [4.571, 5.025, 15.395], [3.481, 0.656, 8.111], [7.971, 4.16, 10.757], [1.668, 5.991, 7.381], [5.787, 0.296, 16.287], [1.436, 3.488, 6.082], [3.152, 9.206, 12.504], [0.683, 10.232, 13.464], [7.749, 8.847, 8.641], [2.949, 2.62, 11.786], [4.939, 0.959, 10.23], [1.598, 7.274, 11.484], [9.06, 3.06, 6.428], [9.16, 4.525, 7.072], [2.323, 1.757, 8.298], [9.611, 4.141, 10.79], [6.41, 4.472, 11.186], [1.45, 6.113, 10.373], [2.502, 4.258, 5.069], [5.231, 5.897, 5.291], [8.997, 8.026, 9.26], [9.15, 2.557, 16.025], [0.892, 1.212, 8.82], [1.892, 6.64, 8.861], [5.575, 7.412, 11.23], [1.638, 9.228, 16.165], [6.396, 6.218, 6.435], [2.898, 7.612, 12.436], [6.425, 4.864, 7.372], [9.197, 1.808, 7.461], [8.216, 9.684, 15.633], [5.918, 7.503, 7.29], [6.14, 3.351, 6.795], [2.119, 2.193, 6.746], [5.834, 2.175, 7.865], [2.971, 2.92, 9.201], [3.899, 4.96, 5.718], [4.114, 6.931, 11.625], [10.445, 3.09, 5.487], [4.702, 3.563, 6.046], [5.026, 7.546, 17.32], [1.951, 0.777, 13.137], [10.434, 5.509, 10.485], [0.9, 9.189, 14.65], [6.447, 6.056, 11.342], [3.429, 3.667, 10.558], [5.004, 4.085, 10.356], [9.499, 0.632, 10.131], [7.493, 2.953, 5.912], [10.234, 3.417, 12.132], [8.572, 7.744, 10.77], [10.406, 8.861, 9.402], [10.419, 9.636, 12.109], [9.209, 6.753, 8.279], [0.376, 6.528, 6.46], [5.028, 0.92, 8.529], [7.87, 4.943, 14.399], [9.854, 1.72, 8.943], [5.696, 10.062, 8.029], [9.309, 6.097, 6.83], [1.32, 4.409, 7.442], [4.323, 3.631, 16.148], [7.247, 9.744, 22.008], [5.644, 3.054, 16.926], [1.993, 2.009, 23.773], [5.497, 3.38, 22.298], [10.252, 1.016, 13.919], [1.069, 3.278, 15.083], [3.749, 5.964, 23.401], [0.079, 4.636, 17.201], [1.997, 3.379, 22.3], [6.624, 8.765, 16.509], [8.996, 8.63, 22.301], [7.735, 7.582, 17.721], [5.5, 4.818, 23.824], [8.544, 0.931, 15.007], [9.333, 6.152, 17.672], [7.246, 7.218, 21.816], [0.249, 5.965, 23.401], [0.244, 7.217, 21.816], [8.997, 7.26, 23.774], [8.098, 5.833, 19.645], [4.14, 7.046, 15.484], [5.499, 10.068, 23.824], [3.596, 4.025, 19.26], [5.431, 8.148, 20.136], [5.524, 3.824, 20.027], [9.103, 3.294, 20.159], [1.994, 7.258, 23.776], [7.845, 4.622, 17.452], [1.996, 8.629, 22.302], [7.249, 5.965, 23.4], [3.742, 7.217, 21.817], [1.552, 0.676, 19.768], [0.247, 0.716, 23.398], [0.247, 9.743, 22.01], [0.277, 2.206, 19.596], [9.299, 6.694, 15.821], [8.762, 8.903, 20.219], [6.919, 9.898, 18.437], [0.243, 1.967, 21.814], [4.849, 8.876, 14.952], [9.561, 0.588, 19.438], [7.612, 0.374, 20.022], [7.321, 7.62, 19.633], [8.997, 10.068, 23.824], [3.74, 1.967, 21.815], [5.569, 1.152, 18.094], [0.249, 4.494, 22.011], [1.998, 10.067, 23.825], [1.916, 3.426, 20.148], [5.494, 2.01, 23.77], [6.972, 2.038, 14.574], [3.834, 7.835, 18.931], [2.0, 4.817, 23.826], [3.747, 0.716, 23.399], [8.994, 2.01, 23.77], [3.747, 4.493, 22.011], [5.495, 7.26, 23.772], [8.997, 3.381, 22.298], [4.047, 9.895, 18.408], [7.248, 0.716, 23.397], [3.746, 9.743, 22.011], [2.245, 8.783, 20.061], [3.769, 2.281, 15.321], [5.496, 8.631, 22.3], [3.483, 0.295, 20.058], [7.242, 1.969, 21.814], [5.536, 0.656, 20.19], [0.293, 9.28, 19.283], [8.998, 4.818, 23.824], [10.44, 7.454, 18.71], [7.248, 4.496, 22.008], [8.787, 7.327, 13.461], [7.289, 1.977, 18.747], [7.408, 3.961, 19.244], [2.575, 0.093, 15.97], [6.174, 8.581, 12.159], [7.321, 3.744, 15.79], [6.725, 7.226, 15.164], [2.894, 6.989, 13.9], [8.115, 8.731, 12.395], [1.128, 2.638, 13.25], [3.442, 5.93, 19.044], [4.761, 0.768, 13.051], [2.519, 1.827, 17.032], [3.397, 0.452, 11.554], [7.888, 0.22, 12.863], [3.751, 1.887, 18.668], [4.297, 0.283, 14.981], [2.536, 7.924, 16.493], [0.708, 2.216, 17.546], [0.662, 9.662, 17.354], [6.493, 1.637, 12.725], [6.164, 3.494, 12.45], [3.144, 3.835, 17.26]]}, "run_times": ["melt and quench of 2 cells with the learned potential PET-MAD, 64 runs (166 atoms): 2,126 to 6,181 s each on 4 vCPUs (AMD EPYC, Intel Xeon).", "r²SCAN relaxation, 127 runs (166 atoms): 137 to 1,280 s each on 16 vCPUs (AMD EPYC, Intel Xeon).", "HSE06 single point, 4 runs (166 atoms): 487 to 764 s each on 16 vCPUs (AMD EPYC, Intel Xeon)."]}